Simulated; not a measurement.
{"formula": "SnS2", "space_group": "R-3m", "property": "thermal expansion", "method": {"name": "the quasi-harmonic approximation to first order (Grüneisen's relation), by finite displacements in r²SCAN+rVV10", "program": "The DFT code for the forces and stresses, with our own scripts for the phonons and their sums", "known_error": "In our test of r²SCAN+rVV10 on four simple layered crystals, none of them a halide, a metal or a magnet, the mean coefficient was up to 15% from the measured one, and an axis's up to a third."}, "notes": ["The phonons are frozen waves at the 5 distinct wavevectors of a superlattice 18.3 Å across, in supercells of up to 45 atoms, with the crystal pulled and pushed by up to 0.8%. The modes that bend and part the layers lie in a small part of the zone, so our own scripts interpolate the force constants to a dense mesh, leaving out the long-range field of any polar mode.", "The modes and the stiffness are kept as at 0 K, so above 300 K a real crystal's coefficient usually rises further than these do.", "The full quasi-harmonic approximation, which lets the crystal soften as it swells, tends to overshoot in insulators. Here the full approximation takes each frequency as a straight line in the strain. In our test on seven cubic crystals, a fifth to a third of its rise over the first-order value came from that simplification.", "The listed modes are at the volume of 0 K, and their Grüneisen parameters are for pressure from all sides. A single mode's is less sure than a group's, above all at a low frequency.", "Left out are defects, melting and other changes of phase, and any anharmonicity beyond the modes' shift with strain.", "A mean coefficient is over the directions, and at one temperature unless a range is named. The bulk moduli are Reuss's bound. Those at 0 and 300 K are the static lattice's at those temperatures' volumes, so they have only the softening that comes from swelling. The modes are grouped by frequency, and their Grüneisen parameters are weighted by heat capacity. Those, the thermal pressures and any compliances are at the volume of 0 K with zero-point motion, and the mean coefficient is the thermal pressure over three times the modulus there.", "Wavevectors q are in the reciprocal axes of the conventional cell.", "The values leave out spin–orbit coupling.", "The remaining notes are on the crystal's structure and ground state.", "The gap in r²SCAN+rVV10 is typically 20 to 30% too narrow, by our tests."], "caution": "Some of these results are doubtful; see the notes after them.", "structure": {"cell": {"a": 3.661, "c": 53.699}, "sites": [["Sn", "3a", 0, 0, 0], ["Sn", "6c", 0, 0, 0.4445], ["S", "6c", 0, 0, 0.1385], ["S", "6c", 0, 0, 0.2494], ["S", "6c", 0, 0, 0.3606]], "relaxed_in": "r²SCAN+rVV10", "starting_structure": "a calculated one from the Materials Cloud three-dimensional crystals database, as copied in the data set Massive Atomic Diversity"}, "values": {"mean_linear_expansion_at_300_K_1e-6_per_K": 11.2, "expansion_by_axis_at_300_K_1e-6_per_K": {"a": 8.4, "b": 8.4, "c": 16.9}, "thermal_pressure_by_axis_at_300_K_MPa_per_K": {"a": 1.6, "b": 1.6, "c": 0.64}, "compliances_at_0_K_per_TPa": {"S11 + S12": 6.24, "S13": -2.49, "S33": 39.0}, "mean_linear_expansion_by_temperature_1e-6_per_K": {"100 K": 7.4, "200 K": 10.3, "300 K": 11.2, "400 K": 11.6, "500 K": 11.8, "700 K": 11.9, "1000 K": 12.0, "1300 K": null}, "mean_linear_expansion_from_300_to_1000_K_1e-6_per_K": 11.8, "fully_quasi_harmonic_expansion_at_300_K_1e-6_per_K": 12.4, "mean_gruneisen_parameter_at_300_K": 0.5, "mean_frequency_by_third_of_the_modes_cm-1": {"lowest": 99, "middle": 233, "highest": 303}, "gruneisen_parameter_by_third_of_the_modes": {"lowest": 0.7, "middle": 0.5, "highest": 0.3}, "part_of_mean_expansion_by_third_of_the_modes_1e-6_per_K": {"lowest": 5.4, "middle": 3.7, "highest": 2.2}, "thermal_pressure_at_300_K_MPa_per_K": 0.81, "zero_point_swelling_percent_of_volume": 0.44, "volume_at_300_K_Å3_per_atom": 23.36, "density_at_300_K_g_per_cm3": 4.33, "static_bulk_modulus_GPa": 25, "bulk_modulus_at_0_K_GPa": 24, "bulk_modulus_at_300_K_GPa": 22, "heat_capacity_at_constant_pressure_at_300_K_J_per_K_mol_atoms": 22.7, "specific_heat_at_300_K_J_per_g_K": 0.373, "calculated_wavevectors": [{"at": "Γ", "modes_as_cm-1_and_gruneisen_parameter": [[23, 6.1], [23, 6.1], [23, 6.1], [23, 6.1], [39, 7.1], [39, 7.3], [200, 0.29], [200, 0.29], [201, 0.32], [201, 0.32], [207, 0.7], [207, 0.7], [208, 0.4], [208, 0.4], [213, 0.68], [213, 0.68], [215, 0.82], [215, 0.82], [312, 0.26], [313, 0.3], [316, 0.44], [343, 0.08], [360, 0.26], [360, 0.27]]}, {"at": "q = (0, 1/5, 1)", "modes_as_cm-1_and_gruneisen_parameter": [[38, 2.1], [42, 2.6], [46, 3.6], [63, 0.2], [65, 0.5], [66, 0.8], [107, 0.4], [107, 0.4], [108, 0.5], [192, 0.32], [199, 0.67], [199, 0.71], [227, 0.4], [229, 0.53], [232, 0.65], [239, 0.29], [244, 0.5], [245, 0.53], [278, 0.06], [290, 0.11], [295, 0.14], [308, 0.23], [311, 0.29], [311, 0.33], [323, 0.29], [323, 0.33], [330, 0.36]]}, {"at": "q = (2/5, 0, 1)", "modes_as_cm-1_and_gruneisen_parameter": [[68, -0.1], [70, 0.2], [73, 0.7], [94, 0.1], [95, 0.1], [95, 0.2], [164, 0.1], [167, 0.3], [168, 0.3], [187, 0.41], [192, 0.64], [199, 1.01], [243, 0.35], [246, 0.52], [248, 0.58], [259, 0.35], [261, 0.38], [263, 0.49], [280, 0.25], [284, 0.34], [287, 0.45], [304, 0.22], [306, 0.34], [307, 0.36], [314, 0.25], [319, 0.4], [319, 0.41]]}, {"at": "q = (1/5, 1/5, 0)", "modes_as_cm-1_and_gruneisen_parameter": [[61, 0.3], [62, 0.5], [64, 0.8], [108, 0.2], [109, 0.2], [109, 0.3], [144, 0.2], [144, 0.3], [146, 0.5], [215, 0.42], [219, 0.61], [220, 0.66], [237, 0.32], [240, 0.4], [241, 0.45], [255, 0.46], [255, 0.45], [259, 0.64], [292, 0.21], [292, 0.21], [295, 0.19], [303, 0.2], [305, 0.26], [305, 0.29], [310, 0.46], [310, 0.47], [311, 0.47]]}, {"at": "q = (1/5, 2/5, 1)", "modes_as_cm-1_and_gruneisen_parameter": [[74, -0.1], [74, -0.1], [75, 0.1], [126, 0.2], [127, 0.2], [127, 0.2], [160, 0.3], [160, 0.3], [161, 0.3], [225, 0.39], [228, 0.46], [229, 0.56], [239, 0.47], [241, 0.52], [245, 0.66], [268, 0.33], [269, 0.32], [273, 0.48], [280, 0.31], [280, 0.35], [281, 0.38], [305, 0.25], [307, 0.32], [307, 0.34], [308, 0.37], [310, 0.43], [311, 0.47]]}]}, "measured": ["Measured on SnS2 (berndtite, P-3m1): bulk modulus 29 GPa (single crystal, linear P-V fit to 5 GPa, static compression).", "Measured on SnS2 (berndtite, P-3m1): bulk modulus 29 GPa (single crystal, isothermal, linear P-V fit to 5 GPa, static compression).", "Measured on SnS2 (P-3m1): bulk modulus 27.9 GPa.", "Measured on SnS2 (hexagonal, P-3m1): density 4.5 g/cm³.", "Measured on SnS2 (P-3m1): density 4.49 g/cm³.", "Measured on SnS2 (P-3m1): heat capacity 70.1 J/(mol K), or 23.4 J/(K·mol of atoms) (298.15 K).", "Measured on SnS2 (P-3m1): heat capacity 70 J/(mol K), or 23.3 J/(K·mol of atoms) (298 K)."], "ground_state": {"method": "r²SCAN+rVV10", "program": "dft", "energy_above_hull_meV_per_atom": 0, "magnetic_order": "none"}, "notes_on_the_results": {"notes": ["As a check, a set that samples the zone more coarsely (the 4 distinct wavevectors of a superlattice 14.6 Å across, in supercells of up to 36 atoms) gives a mean coefficient of 11.4 × 10⁻⁶/K and a mean Grüneisen parameter of 0.51, both at 300 K. Along an axis the two sets' coefficients differ by up to 0.7 × 10⁻⁶/K.", "By 1300 K its length along an axis has changed by over 1.7%, beyond which this first-order theory isn't trusted. At face value, and if the crystal stays solid, its mean coefficient is 12.0 × 10⁻⁶/K at 1300 K, which isn't counted as a result.", "In the coarser set of wavevectors, the Grüneisen parameters of the groups of modes differ by up to 0.02, and their mean frequencies by up to 1%.", "Modes with a negative Grüneisen parameter cancel under 1% of what the rest adds to the mean coefficient. In the coarser set that share is 0%.", "In DFT the crystal has no imaginary mode at the wavevectors that were calculated for these numbers, at the volume that it has at rest. But in the learned potentials PET-OMAD and PET-MAD, which relax the structure in place of DFT, the crystal has imaginary modes of 13i and 22i cm⁻¹ at rest or under a slight strain. None of the distortions that DFT tried, which a separate search in learned potentials chose and which were frozen in with nothing relaxed, lowers its energy by as much as 0.3 meV per atom. If it has a very soft mode after all, so few wavevectors miss what that adds.", "A separate calculation of its harmonic spectrum, by frozen waves, found no imaginary mode at its own wavevectors."]}, "run_times": {"this_property": ["The learned potential PET-OMAD, relaxation, and quasi-harmonic phonons in supercells (9-atom unit cell): 32 s on 4 vCPUs (Intel Xeon).", "The learned potential PET-MAD, relaxation, and quasi-harmonic phonons in supercells (9-atom unit cell): 46 s on 4 vCPUs (Intel Xeon).", "The learned potential PET-OMat, relaxation (9 atoms): 10 s on 4 vCPUs (Intel Xeon).", "The learned potential PET-MAD, search for soft phonons and shears in small supercells, with nothing relaxed (9-atom unit cell, 4 irreducible q-points): 25 s on 4 vCPUs (Intel Xeon).", "The learned potential PET-OMat, search for soft phonons and shears in small supercells, with nothing relaxed (9-atom unit cell, 4 irreducible q-points): 20 s on 4 vCPUs (Intel Xeon).", "r²SCAN+rVV10 single point, 22 runs: from 5 s to 17 s (both of those: 9 atoms, 169 k-points) on 4 vCPUs, summing to 4.4 min.", "r²SCAN+rVV10 single point, 274 runs: from 7 s (9 atoms, 126 k-points) to 83 s (45 atoms, 30 k-points) on 16 vCPUs, summing to 1.7 h.", "Together these used 28 vCPU-hours."]}}